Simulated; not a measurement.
{"formula": "K2Ca2(SO4)3", "space_group": "P2_13", "property": "band gap", "method": {"name": "HSE06, without phonons or spin–orbit coupling, but for the values that name the coupling", "program": "dft"}, "notes": ["The remaining notes are on the crystal's structure and ground state.", "A real form can lie above another if it is made at high pressure or temperature. DFT can also misrank two forms, as r²SCAN puts rutile above anatase, and hcp Co above bcc."], "caution": "The crystal's structure or ground state is in some doubt; see the notes after the results.", "values": {"band_gap_eV": 7.26, "gap_type": "direct", "valence_top_at": "Γ", "conduction_bottom_at": "Γ", "least_direct_gap_eV": 7.26, "band_gap_with_spin_orbit_eV": 7.26}, "structure": {"cell": {"a": 10.48}, "sites": [["K", "4a", 0.0515, 0.0515, 0.0515], ["K", "4a", 0.8115, 0.8115, 0.8115], ["Ca", "4a", 0.3274, 0.3274, 0.3274], ["Ca", "4a", 0.5866, 0.5866, 0.5866], ["S", "12b", 0.0069, 0.2298, 0.374], ["O", "12b", 0.0156, 0.1028, 0.3125], ["O", "12b", 0.0215, 0.0873, 0.7248], ["O", "12b", 0.0373, 0.8259, 0.219], ["O", "12b", 0.0752, 0.8668, 0.7675]], "relaxed_in": "r²SCAN", "starting_structure": "a measured one from the Crystallography Open Database"}, "ground_state": {"method": "r²SCAN", "program": "dft", "energy_above_hull_meV_per_atom": 16, "band_gap_eV": 6.11, "magnetic_order": "none"}, "notes_on_the_results": {"notes": ["Spin–orbit coupling doesn't change the gap in r²SCAN on this structure, and so is taken not to change HSE06's.", "The remaining notes are on the crystal's structure and ground state.", "Another structure of this formula, one from the Materials Project in space group P2_12_12_1, lies 10 meV per atom below the crystal."], "on_the_method": {"known_error": "In our tests on 19 crystals other than halides to which it gave over 6 eV, HSE06 missed the measured gap, mostly an edge of absorption, by 0.65 eV on average, and was usually too narrow."}}, "run_times": {"this_property": ["HSE06 single point with band energies (76 atoms, 4 k-points, bands at 2 k-points): 40 s on 32 vCPUs (AMD EPYC).", "r²SCAN+SOC single point with band energies (76 atoms, 3×3×3 k-mesh, with a search for the band edges over many further k-points): 9.6 min on 16 vCPUs (AMD EPYC).", "Together these used 2.9 vCPU-hours.", "Of these, the runs added for a study of the band edges with spin–orbit coupling (methods run: r²SCAN+SOC) used 2.6 vCPU-hours.", "A calculation may also rest on runs that weren't added for it."]}}